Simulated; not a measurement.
{"formula": "BaPd4Bi2", "space_group": "I4/mcm", "property": "plasma frequency and Fermi velocity", "method": {"name": "r²SCAN", "program": "The DFT code and BoltzTraP2 26.3.1", "known_error": "In our tests on 28 metals, its plasma frequencies missed the measured ones by 13% in the median and were mostly too high, most of all in the magnets Fe and FeSn, at 1.7 and 2.6 times the measured."}, "notes": ["BoltzTraP2 interpolated the bands from 1060 irreducible k-points. The sums over the Fermi surface are at 300 K, without spin–orbit coupling. The plasma frequency is Drude's, unscreened. All electrons are taken to have one mean free path λ, which isn't calculated. Correlations that make electrons heavier are left out."], "values": {"plasma_frequency_eV": 4.19, "rms_fermi_velocity_1e5_m_per_s": 5.24, "resistivity_times_mean_free_path_1e-16_ohm_m2": 15.6, "lowest_plasma_frequency_eV": 3.69, "highest_plasma_frequency_eV": 5.05, "resistivity_times_mean_free_path_along_best_axis_1e-16_ohm_m2": 10.3, "resistivity_times_mean_free_path_along_worst_axis_1e-16_ohm_m2": 20.9}, "structure": {"cell": {"a": 8.557, "c": 8.573}, "sites": [["Ba", "4a", 0, 0, 0.25], ["Pd", "16l", 0.1442, 0.6442, 0.1652], ["Bi", "8h", 0.3473, 0.8473, 0]], "relaxed_in": "r²SCAN", "starting_structure": "a calculated one from the Alexandria database"}, "ground_state": {"method": "r²SCAN", "program": "dft", "energy_above_hull_meV_per_atom": 13, "magnetic_order": "none"}, "notes_on_the_results": {"notes": ["The plasma frequency is 3.69 eV in the ab plane and 5.05 along c, with a root mean square of 4.19. On their own k-mesh, these sums have 0.55 states per eV and atom at the Fermi level.", "The resistivity times λ is 20.9 × 10⁻¹⁶ Ω m² in the ab plane and 10.3 along c, with a harmonic mean of 15.6."]}, "run_times": {"this_property": ["r²SCAN single point with band energies, 10 runs (14 atoms, 192 k-points): from 12 s (bands at 36 k-points) to 77 s (bands at 530 k-points) on 16 vCPUs (AMD EPYC), summing to 7.2 min.", "BoltzTraP2, band interpolation and Boltzmann transport, 5 runs (14 atoms, 6 bands): from 3 s (36 irreducible k-points) to 10 s (1,060 irreducible k-points) on 4 vCPUs (Intel Xeon), summing to 28 s.", "Together these used 1.9 vCPU-hours."]}}